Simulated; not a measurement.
{"formula": "MnSe", "space_group": "Fm-3m", "property": "effective masses", "method": {"name": "r²SCAN without spin–orbit coupling or phonons, as the bare bands' conductivity masses, averaged over each edge's carriers at 300 K", "program": "The DFT code and BoltzTraP2 26.3.1", "known_error": "We have no test on magnets, whose masses depend strongly on the functional."}, "notes": ["The distance to the next band is the least at one k-point, among the states within 0.1 eV of the edge.", "The masses are averaged over magnetic domains.", "Spin–orbit coupling splits a degenerate valence top, and in our tests on nine cubic crystals made the holes' density-of-states mass 1.8 times lighter.", "The moments are held in their order, which a real crystal may have lost at 300 K. Another order, even of nearly the same energy, can halve or double a heavy mass.", "The remaining notes are on the crystal's structure and ground state.", "A real form can lie above another if it is made at high pressure or temperature. DFT can also misrank two forms, as r²SCAN puts rutile above anatase, and hcp Co above bcc.", "The competing phase MnSe in space group F-43m has its ions in tetrahedra, and isn't the usual form, which is rock salt.", "r²SCAN can choose the wrong magnetic order, or give one to a crystal that really has none."], "caution": "The crystal's structure or ground state is in some doubt; see the notes after the results.", "values": {"electron_mass_mₑ": 1.2, "electron_density_of_states_mass_mₑ": 2.5, "effective_density_of_conduction_states_at_300_K_per_cm3": 1e+20, "distance_to_the_next_conduction_band_of_its_spin_eV": 0.38, "hole_mass_mₑ": 0.37, "hole_density_of_states_mass_mₑ": 0.82, "effective_density_of_valence_states_at_300_K_per_cm3": 1.9e+19, "distance_to_the_next_valence_band_of_its_spin_eV": 0.0}, "structure": {"cell": {"a": 5.423}, "sites": [["Mn", "4a", 0, 0, 0], ["Se", "4b", 0.5, 0.5, 0.5]], "relaxed_in": "r²SCAN", "starting_structure": "a measured one from the Crystallography Open Database"}, "ground_state": {"method": "r²SCAN", "program": "dft", "energy_above_hull_meV_per_atom": 40, "magnetic_order": "antiferromagnetic"}, "notes_on_the_results": {"notes": ["Two bands of one spin meet at the valence top.", "The magnetic cell is twice as large as the crystal's primitive cell. That folds the bands, so the next band can be the same one, brought from another wavevector.", "The remaining notes are on the crystal's structure and ground state.", "The crystal lies 40 meV per atom above another structure of this formula, a measured one (COD 1010117) in space group F-43m.", "Without a U, the gap in r²SCAN of a compound with moments on an open d shell can be several times too narrow."]}, "run_times": {"this_property": ["r²SCAN single point with band energies, 3 runs (4 atoms, 500 k-points, spin-polarised): from 13 s (bands at 256 k-points) to 15 s (bands at 98 k-points) on 4 vCPUs, summing to 42 s.", "r²SCAN single point with band energies, 2 runs (4 atoms, 500 k-points, bands at 320 k-points, spin-polarised): 7 to 8 s each on 16 vCPUs (AMD EPYC).", "BoltzTraP2, band interpolation and Boltzmann transport (4 atoms, 8 bands, 606 irreducible k-points): 14 s on 4 vCPUs (AMD EPYC).", "Together these used 7.7 vCPU-minutes."]}}